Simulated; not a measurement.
{"formula": "HfZrRu", "space_group": "I4mm", "property": "electric field gradients and quadrupole couplings", "method": {"name": "r²SCAN", "program": "dft", "known_error": "In our tests on 74 crystals, 83 quadrupole couplings of various elements lay typically 10% from the measured ones, and within 25% four times in five, though small ones can be far off."}, "notes": ["The gradients are for atoms at rest. Vzz is the tensor's principal value of largest size. A coupling is the size of eQVzz/h, for the isotope's tabulated quadrupole moment Q (Stone, IAEA, INDC(NDS)-0833, 2021).", "Spin–orbit coupling is left out, which can move the gradients at and beside Hf. In our tests it moved some heavy elements' by next to nothing, and Bi's in Bi₂Se₃ by over half."], "caution": "Some of these results are doubtful; see the notes after them.", "values": {"sites": {"Hf": {"Vzz_1e21_V_per_m2": 9.63, "asymmetry": 0.0, "Vzz_axis": "along c", "isotope": "177Hf", "quadrupole_coupling_size_MHz": 784, "highest_NQR_line_MHz": 168}, "Zr": {"Vzz_1e21_V_per_m2": 2.58, "asymmetry": 0.0, "isotope": "91Zr", "quadrupole_coupling_size_MHz": 11.0, "highest_NQR_line_MHz": 3.29}, "Ru": {"Vzz_1e21_V_per_m2": -0.17, "asymmetry": 0.0, "isotope": "101Ru", "quadrupole_coupling_size_MHz": 1.85, "highest_NQR_line_MHz": 0.556}}}, "structure": {"cell": {"a": 3.268, "c": 10.54}, "sites": [["Hf", "2a", 0, 0, 0], ["Zr", "2a", 0, 0, 0.3041], ["Ru", "2a", 0, 0, 0.6485]], "relaxed_in": "r²SCAN", "starting_structure": "a calculated one from the Alexandria database"}, "ground_state": {"method": "r²SCAN", "program": "dft", "energy_above_hull_meV_per_atom": 104, "magnetic_order": "none"}, "notes_on_the_results": {"notes": ["At Zr and Ru, a coarser mesh of k-points may change the gradient by up to a quarter, or by 0.04 × 10²¹ V/m² where it is small."]}, "run_times": {"this_property": ["r²SCAN single point with electric field gradients (3 atoms, 18,432 k-points): 12 s on 16 vCPUs (AMD EPYC).", "r²SCAN single point with electric field gradients (3 atoms, 7,776 k-points): 44 s on 4 vCPUs (Intel Xeon).", "Together these used 6.1 vCPU-minutes."]}}